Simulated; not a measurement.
{"formula": "K3GdF6", "space_group": "P2_1/c", "property": "phonon spectrum", "method": {"name": "harmonic phonons by finite displacements in r²SCAN", "program": "Our DFT code for the forces and phonopy 4.13 for the interpolation, with our own scripts for the force constants and sums", "known_error": "In our tests of r²SCAN, 11 of 136 crystals with a measured structure had an imaginary mode, and in 7 crystals whose lowest mode was at 20i to 73i cm⁻¹, VASP's lay within 9 cm⁻¹ of it."}, "notes": ["The force constants are from frozen waves at 8 distinct wavevectors, on a superlattice that is at least 12 Å across.", "The LO–TO splitting is from Born charges and ε∞ found by perturbation theory in our DFT code with PBEsol, on the crystal as relaxed in PBEsol, so the longitudinal modes and the highest frequency are less sure than the rest.", "The zone's boundary is listed only where a wave doubles the cell.", "The dispersion's lines are in the reciprocal axes of the conventional cell, and run from Γ up to the wave that doubles the primitive cell. A point with * is interpolated, which is least sure for the lowest branches, and can make a real mode imaginary. At ζ = 0 the longitudinal modes have their shift for that direction.", "A negative frequency is an imaginary one.", "Wavevectors q are in the reciprocal axes of the conventional cell.", "The remaining notes are on the crystal's structure and ground state.", "The gap of a halide in r²SCAN is typically 25 to 35% too narrow, by our tests.", "r²SCAN can choose the wrong magnetic order, or give one to a crystal that really has none."], "caution": "Some of these results are doubtful; see the notes after them.", "structure": {"cell": {"a": 6.335, "b": 6.612, "c": 10.871, "beta": 124.03}, "sites": [["K", "2a", 0, 0, 0], ["K", "4e", 0.2208, 0.0566, 0.7422], ["Gd", "2d", 0.5, 0, 0.5], ["F", "4e", 0.1645, 0.1798, 0.4474], ["F", "4e", 0.2467, 0.7296, 0.4203], ["F", "4e", 0.3984, 0.0671, 0.2728]], "relaxed_in": "r²SCAN", "starting_structure": "a calculated one from the Materials Project"}, "values": {"has_imaginary_modes": null, "highest_frequency_cm-1": 461, "optical_frequencies_at_gamma_cm-1": [26, 33, 49, 53, 62, 68, 72, 75, 83, 88, 100, 101, 103, 104, 106, 106, 117, 118, 125, 132, 132, 132, 144, 145, 147, 150, 154, 155, 157, 163, 166, 172, 182, 183, 192, 197, 204, 206, 211, 212, 213, 214, 218, 231, 235, 343, 347, 349, 357, 364, 366, 368, 370, 378, 392, 456, 459], "frequencies_at_zone_boundary_cm-1": {"q = (1/2, 0, 0)": [-9, 32, 45, 46, 47, 50, 52, 53, 62, 64, 80, 80, 88, 97, 98, 98, 102, 109, 115, 118, 118, 123, 129, 137, 137, 140, 144, 148, 151, 154, 163, 167, 167, 168, 178, 185, 187, 190, 194, 195, 199, 204, 204, 209, 225, 233, 249, 249, 347, 348, 350, 360, 360, 362, 373, 373, 413, 422, 460, 461], "q = (1/2, 1/2, 1/2)": [19, 19, 43, 43, 48, 48, 62, 62, 74, 74, 79, 79, 89, 89, 92, 92, 95, 95, 104, 104, 114, 114, 124, 124, 125, 125, 134, 134, 167, 167, 169, 169, 173, 173, 189, 189, 191, 191, 197, 197, 203, 203, 216, 216, 232, 232, 243, 243, 349, 349, 357, 357, 365, 365, 382, 382, 396, 396, 459, 459], "q = (0, 0, 1/2)": [28, 28, 35, 35, 38, 38, 56, 56, 71, 71, 81, 81, 101, 101, 107, 107, 112, 112, 114, 114, 119, 119, 126, 126, 135, 135, 142, 142, 153, 153, 163, 163, 169, 169, 182, 182, 186, 186, 201, 201, 212, 212, 216, 216, 225, 225, 229, 229, 348, 348, 359, 359, 366, 366, 371, 371, 413, 413, 458, 458], "q = (1/2, 0, 1/2)": [29, 29, 42, 42, 48, 48, 54, 54, 72, 72, 76, 76, 83, 83, 90, 90, 110, 110, 114, 114, 121, 121, 131, 131, 137, 137, 150, 150, 155, 155, 161, 161, 169, 169, 180, 180, 188, 188, 197, 197, 203, 203, 205, 205, 235, 235, 243, 243, 350, 350, 356, 356, 363, 363, 371, 371, 416, 416, 460, 460], "q = (0, 1/2, 1/2)": [29, 29, 30, 30, 49, 49, 66, 66, 71, 71, 80, 80, 82, 82, 101, 101, 107, 107, 111, 111, 125, 125, 140, 140, 144, 144, 152, 152, 156, 156, 160, 160, 167, 167, 169, 169, 186, 186, 197, 197, 200, 200, 214, 214, 220, 220, 245, 245, 345, 345, 361, 361, 362, 362, 374, 374, 418, 418, 459, 459], "q = (0, 1/2, 0)": [33, 33, 36, 36, 52, 52, 62, 62, 69, 69, 74, 74, 89, 89, 95, 95, 108, 108, 112, 112, 121, 121, 134, 134, 142, 142, 149, 149, 155, 155, 159, 159, 172, 172, 178, 178, 181, 181, 197, 197, 204, 204, 212, 212, 229, 229, 239, 239, 350, 350, 356, 356, 366, 366, 374, 374, 414, 414, 459, 459], "q = (1/2, 1/2, 0)": [34, 34, 46, 46, 54, 54, 58, 58, 66, 66, 74, 74, 80, 80, 86, 86, 99, 99, 107, 107, 115, 115, 127, 127, 133, 133, 148, 148, 164, 164, 170, 170, 176, 176, 182, 182, 188, 188, 193, 193, 203, 203, 214, 214, 233, 233, 243, 243, 350, 350, 357, 357, 366, 366, 379, 379, 398, 398, 459, 459]}, "dispersion_cm-1": {"(ζ, 0, 0)": {"ζ = 0": [0, 0, 0, 26, 35, 49, 53, 62, 68, 72, 75, 83, 90, 100, 101, 103, 104, 106, 115, 117, 118, 129, 132, 132, 132, 145, 145, 147, 154, 155, 157, 158, 163, 166, 172, 182, 183, 192, 203, 204, 211, 212, 213, 214, 218, 231, 235, 243, 347, 347, 355, 357, 364, 366, 368, 378, 392, 437, 456, 459], "ζ = 1/4*": [20, 28, 33, 41, 42, 47, 53, 56, 69, 72, 76, 79, 84, 95, 97, 99, 102, 103, 114, 117, 120, 127, 129, 135, 135, 139, 150, 152, 155, 157, 159, 161, 165, 171, 172, 184, 186, 191, 198, 200, 201, 206, 207, 210, 226, 232, 242, 245, 348, 349, 350, 359, 360, 367, 371, 373, 403, 429, 459, 460], "ζ = 1/2": [-9, 32, 45, 46, 47, 50, 52, 53, 62, 64, 80, 80, 88, 97, 98, 98, 102, 109, 115, 118, 118, 123, 129, 137, 137, 140, 144, 148, 151, 154, 163, 167, 167, 168, 178, 185, 187, 190, 194, 195, 199, 204, 204, 209, 225, 233, 249, 249, 347, 348, 350, 360, 360, 362, 373, 373, 413, 422, 460, 461]}, "(0, ζ, 0)": {"ζ = 0": [0, 0, 0, 31, 33, 49, 53, 62, 68, 72, 78, 85, 88, 100, 101, 104, 105, 106, 108, 118, 118, 125, 132, 132, 132, 144, 145, 147, 150, 154, 155, 157, 163, 169, 173, 182, 192, 197, 204, 206, 211, 211, 212, 214, 218, 222, 235, 235, 343, 349, 357, 361, 366, 368, 370, 377, 392, 432, 456, 459], "ζ = 1/4*": [24, 25, 35, 41, 45, 51, 52, 61, 65, 69, 77, 77, 86, 92, 98, 104, 105, 109, 110, 117, 121, 126, 127, 129, 136, 138, 147, 148, 154, 160, 162, 164, 165, 168, 174, 180, 187, 188, 200, 202, 204, 210, 211, 213, 222, 226, 236, 240, 346, 352, 355, 359, 363, 368, 374, 376, 399, 427, 458, 459], "ζ = 1/2": [33, 33, 36, 36, 52, 52, 62, 62, 69, 69, 74, 74, 89, 89, 95, 95, 108, 108, 112, 112, 121, 121, 134, 134, 142, 142, 149, 149, 155, 155, 159, 159, 172, 172, 178, 178, 181, 181, 197, 197, 204, 204, 212, 212, 229, 229, 239, 239, 350, 350, 356, 356, 366, 366, 374, 374, 414, 414, 459, 459]}, "(0, 0, ζ)": {"ζ = 0": [0, 0, 0, 26, 49, 53, 53, 62, 72, 75, 81, 83, 88, 100, 101, 103, 104, 106, 109, 117, 118, 131, 132, 132, 137, 144, 145, 147, 153, 154, 155, 157, 164, 166, 172, 183, 192, 194, 200, 204, 211, 212, 213, 214, 218, 226, 231, 235, 347, 347, 357, 364, 366, 366, 368, 378, 392, 424, 456, 459], "ζ = 1/4*": [15, 18, 28, 34, 41, 45, 48, 65, 68, 77, 81, 86, 94, 94, 102, 104, 107, 110, 113, 116, 119, 122, 133, 133, 136, 140, 143, 145, 150, 153, 160, 165, 166, 168, 172, 183, 190, 192, 195, 208, 209, 213, 214, 216, 217, 227, 230, 233, 347, 348, 357, 362, 366, 366, 369, 374, 401, 421, 457, 459], "ζ = 1/2": [28, 28, 35, 35, 38, 38, 56, 56, 71, 71, 81, 81, 101, 101, 107, 107, 112, 112, 114, 114, 119, 119, 126, 126, 135, 135, 142, 142, 153, 153, 163, 163, 169, 169, 182, 182, 186, 186, 201, 201, 212, 212, 216, 216, 225, 225, 229, 229, 348, 348, 359, 359, 366, 366, 371, 371, 413, 413, 458, 458]}}, "density_of_states": {"bin_width_cm-1": 25, "percent_of_modes": [1, 8, 8, 9, 10, 9, 11, 9, 8, 6, 0, 0, 0, 3, 9, 1, 3, 0, 3], "percent_imaginary": "<0.1"}, "mean_frequency_cm-1": null, "zero_point_energy_meV_per_atom": null, "vibrational_entropy_J_per_K_mol_atoms": null, "isochoric_heat_capacity_J_per_K_mol_atoms": null}, "ground_state": {"method": "r²SCAN", "program": "our DFT code", "energy_above_hull_meV_per_atom": 33, "magnetic_order": "ferromagnetic", "kind_of_order_is_decided_in_this_method": false}, "notes_on_the_results": {"notes": ["It isn't settled whether any mode is imaginary. The lowest calculated mode is 9i cm⁻¹ at q = (1/2, 0, 0). That mode's stiffness is within the calculation's noise of zero. It has 72% of its kinetic energy on F and 28% on K. F moves furthest.", "The optical frequencies at Γ are without the shift of the longitudinal modes, which takes none above the highest.", "The sums over the modes don't count as values, since they need every mode to be real, which is in doubt. With every imaginary mode taken as a real one of the same size, the sums over the zone give a mean frequency of 184 cm⁻¹, a zero-point energy of 34.1 meV per atom, and at 298 K an entropy of 34.6 and a heat capacity of 22.9 J/(K·mol of atoms). The lowest gap in the spectrum runs from 249 to 343 cm⁻¹.", "The forces are those of its calculated ferromagnetic order at 0 K.", "The remaining notes are on the crystal's structure and ground state.", "The magnetic order is undecided, since the lowest states are too close to rank with confidence."]}, "run_times": {"this_property": ["Our DFT code, r²SCAN single point (20 atoms, 32 k-points, spin-polarised): 25 s on 4 vCPUs (AMD EPYC).", "Our DFT code, r²SCAN single point, 145 runs (spin-polarised): from 10 s (20 atoms, 32 k-points) to 1.9 min (40 atoms, 16 k-points) on 16 vCPUs, summing to 65 min.", "Our DFT code, PBEsol single point (20 atoms, 24 k-points, spin-polarised): 11 s on 4 vCPUs (AMD EPYC).", "Our DFT code, PBEsol single point (20 atoms, 96 k-points, spin-polarised): 10 s on 16 vCPUs (AMD EPYC).", "Our DFT code, PBEsol relaxation (20 atoms, 24 k-points, spin-polarised, 4 steps): 7 s on 16 vCPUs (AMD EPYC).", "Our DFT code, PBEsol single point with band energies, 2 runs (20 atoms, 96 k-points, spin-polarised): 14 s (bands at 39 k-points) and 16 s (bands at 86 k-points) on 16 vCPUs (AMD EPYC).", "Our DFT code, PBEsol DFPT permittivity and Born charges with their ground state (20 atoms, 24 k-points, spin-polarised): 70 s on 16 vCPUs (AMD EPYC).", "phonopy, phonon spectrum and thermal properties from given force constants (20 atoms): 7 s on 4 vCPUs (AMD EPYC).", "phonopy, phonon density of states from given force constants (20 atoms): 3 s on 4 vCPUs (AMD EPYC).", "phonopy, phonon dispersion from given force constants (20 atoms): 1 s on 4 vCPUs (Intel Xeon).", "Together these used 18 vCPU-hours."]}}